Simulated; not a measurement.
{"formula": "AlCrS3", "space_group": "Pnma", "property": "lattice thermal conductivity", "of": {"temperature_K": 600}, "method": {"name": "the phonons' Boltzmann equation with three-phonon, four-phonon and isotope scattering but none by spins, and wave-like tunnelling between branches, on forces from r²SCAN", "program": "The DFT code, phono3py 4.13 and FourPhonon 1.3, with our own scripts for the force constants", "known_error": "In our test of r²SCAN near 300 K on 44 crystals that are bonded in three dimensions, it lay typically 13% above single crystals' measured values and 50% above polycrystals', and one in ten was off by a factor of 2. None of those was a metal or a magnet, or held hydrogen."}, "notes": ["The conductivity is a mean over directions, for the perfect lattice as it is at 0 K, whether or not that survives to this temperature.", "The force constants were fitted to the forces in 70 randomly displaced supercells, with Born charges found by perturbation theory with PBEsol+U, on the crystal as relaxed in that, with a U of 2.8 eV on Cr.", "The forces are those of the antiferromagnetic state that was calculated, at 0 K. Heat that the spins carry is left out, and so is their scattering of phonons. That scattering would lower the lattice's part, above all where the spins are disordered. In our test at 300 K, MnF₂, MnO and MnTe, and NiO and Fe₂O₃ with a U, came out at 0.7 to 1.4 times their measured conductivities, but Cr₂O₃ at 3.4 times.", "The strongest bonds set the cubic forces' share, which says little of a loosely held atom.", "The carriers' medians are weighted by the heat that each mode carries, and that of the free path needn't be the product of the other two. These medians follow whichever modes still carry the heat, so more scattering can raise them.", "The carriers' speed along a direction is only its part that way, and the figures that name no direction are of the mean.", "Branches are counted from the lowest at each wavevector.", "The phonons' mesh has 325 wavevectors, and a listed mode's share of the heat is that of all its equivalent wavevectors together. The modes nearest Γ also stand for the longer waves that the mesh misses, so their shares, and those of the lowest frequencies, depend on the mesh.", "Tunnelling between branches is in the conductivity, and is left out of the shares of the heat and of the medians.", "The crystal is taken as perfectly ordered, and any mixing of its elements on one kind of site, as in a solid solution, would usually lower the conductivity, and greatly if their masses differ widely.", "An element's sites are numbered in the order in which the structure lists them.", "The heat capacity and the diffusivity too are the vibrations' alone.", "Wavevectors q are in the reciprocal axes of the conventional cell.", "The remaining notes are on the crystal's structure and ground state.", "r²SCAN can choose the wrong magnetic order, or give one to a crystal that really has none."], "caution": "The crystal's structure or ground state is in some doubt; see the notes after the results.", "values": {"conductivity_W_per_m_K": 10, "conductivity_by_axis_W_per_m_K": {"a": 5.2, "b": 20, "c": 5.5}, "isotopically_pure_conductivity_W_per_m_K": 10, "conductivity_in_100_nm_grains_W_per_m_K": 6.5, "conductivity_by_axis_within_one_100_nm_grain_W_per_m_K": {"a": 2.5, "b": 14, "c": 2.8}, "frequency_below_which_heat_is_carried_in_100_nm_grains_cm-1": {"50%": 96, "90%": 181}, "percent_of_heat_by_the_lowest_three_branches_in_100_nm_grains": 42, "lattice_thermal_diffusivity_mm2_per_s": 5.4, "isochoric_heat_capacity_MJ_per_m3_K": 1.92, "heat_carriers": {"median_free_path_nm": 47, "median_speed_km_per_s": 2.9, "median_lifetime_ps": 15, "percent_of_heat_capacity_that_carries_half_the_heat": 2.0}, "heat_carriers_along_the_best_direction": {"median_speed_km_per_s": 2.7, "median_lifetime_ps": 9.6, "percent_of_heat_capacity_that_carries_half_the_heat": 2.8}, "heat_carriers_along_the_worst_direction": {"median_speed_km_per_s": 2.4, "median_lifetime_ps": 38, "percent_of_heat_capacity_that_carries_half_the_heat": 0.21}, "frequency_below_which_heat_is_carried_cm-1": {"50%": 69, "90%": 152}, "percent_of_heat_by_frequency_cm-1": {"0 to 20": 5, "20 to 40": 18, "40 to 60": 20, "60 to 80": 14, "80 to 100": 11, "100 to 120": 11, "120 to 140": 9, "140 to 160": 3, "160 to 180": 2, "180 to 200": 3, "over 200": 4}, "percent_of_heat_by_branch": {"1": 22, "2": 22, "3": 11, "4": 10, "5": 6, "6": 3, "7 to 60": 25}, "modes_that_carry_the_most_heat": [{"branch": 2, "at": "q = (1/5, 1/13, 1/5)", "equivalent_wavevectors": 8, "frequency_cm-1": 43, "speed_km_per_s": 3.5, "lifetime_ps": 46, "percent_of_heat": 2.0}, {"branch": 1, "at": "q = (0, 0, 1/5)", "equivalent_wavevectors": 2, "frequency_cm-1": 16, "speed_km_per_s": 2.8, "lifetime_ps": 270, "percent_of_heat": 2.0}, {"branch": 2, "at": "q = (0, 1/13, 0)", "equivalent_wavevectors": 2, "frequency_cm-1": 21, "speed_km_per_s": 3.2, "lifetime_ps": 130, "percent_of_heat": 1.8}, {"branch": 2, "at": "q = (1/5, 0, 0)", "equivalent_wavevectors": 2, "frequency_cm-1": 24, "speed_km_per_s": 3.4, "lifetime_ps": 100, "percent_of_heat": 1.6}, {"branch": 2, "at": "q = (0, 0, 1/5)", "equivalent_wavevectors": 2, "frequency_cm-1": 19, "speed_km_per_s": 3.3, "lifetime_ps": 150, "percent_of_heat": 1.5}, {"branch": 1, "at": "q = (1/5, 1/13, 0)", "equivalent_wavevectors": 4, "frequency_cm-1": 31, "speed_km_per_s": 3.2, "lifetime_ps": 71, "percent_of_heat": 1.5}, {"branch": 1, "at": "q = (1/5, 1/13, 1/5)", "equivalent_wavevectors": 8, "frequency_cm-1": 28, "speed_km_per_s": 2.8, "lifetime_ps": 51, "percent_of_heat": 1.5}, {"branch": 3, "at": "q = (1/5, 0, 0)", "equivalent_wavevectors": 2, "frequency_cm-1": 30, "speed_km_per_s": 4.3, "lifetime_ps": 60, "percent_of_heat": 1.4}], "heat_capacity_weighted_anharmonic_linewidth_percent_of_frequency": 1.2, "cubic_forces_at_classical_thermal_displacements_percent_of_harmonic": 22, "four_phonon_percent_of_heat_carrying_phonons_scattering": 11, "tunnelling_percent_of_conductivity": 2}, "structure": {"cell": {"a": 9.751, "b": 3.58, "c": 11.819}, "sites": [["Al", "4c", 0.2322, 0.25, 0.2046], ["Cr", "4c", 0.4045, 0.25, 0.8898], ["S", "4c", 0.2618, 0.25, 0.3917], ["S", "4c", 0.4045, 0.25, 0.6812], ["S", "4c", 0.4245, 0.25, 0.0962]], "relaxed_in": "r²SCAN", "starting_structure": "a guess, made by putting other elements into another crystal's structure, and relaxing or resizing it with learned potentials"}, "ground_state": {"method": "r²SCAN", "program": "dft", "energy_above_hull_meV_per_atom": 0, "magnetic_order": "antiferromagnetic"}, "notes_on_the_results": {"notes": ["The conductivity would be 14% higher without four-phonon scattering, and 6% lower in the relaxation-time approximation.", "Our own correction for the longest sound waves, which phono3py's mesh samples poorly, gives 10% of the conductivity.", "The grains' walls are taken to scatter every phonon. The conductivity in grains includes 0.21 W/(m K) of tunnelling, which was calculated again with the walls' scattering added to the modes' widths. The values by axis within one grain include tunnelling.", "By the fitted force constants, the lowest optical mode at Γ is 45 cm⁻¹, with 57% of its kinetic energy on S (27% on S2 and 22% on S1), 26% on Al and 18% on Cr; and the lowest mode of the waves that double the cell, at q = (1/2, 0, 1/2), is 39 cm⁻¹, with 54% of its kinetic energy on S (21% on S3 and 17% on S1), 35% on Cr and 11% on Al. Under 40 cm⁻¹ the fit can be off by tens of cm⁻¹, and can hide a weak instability. A mode can be low because its atoms are heavy, so these shares needn't show which atom is held most loosely.", "A separate calculation of its harmonic spectrum, by frozen waves, found no imaginary mode at its own wavevectors.", "The remaining notes are on the crystal's structure and ground state.", "Without a U, the gap in r²SCAN of a compound with moments on an open d shell can be several times too narrow."]}, "run_times": {"this_property": ["Drawing of randomly displaced supercells: 2 s on 4 vCPUs (Intel Xeon).", "r²SCAN single point, 74 runs (spin-polarised): from 16 s (60 atoms, 2×2×2 k-mesh) to 2.5 min (100 atoms, 12 k-points) on 16 vCPUs, summing to 45 min.", "PBEsol+U single point (20 atoms, 24 k-points, spin-polarised): 14 s on 4 vCPUs (AMD EPYC).", "PBEsol+U single point (20 atoms, 96 k-points, spin-polarised): 11 s on 16 vCPUs (AMD EPYC).", "PBEsol+U relaxation (20 atoms, 24 k-points, spin-polarised, 6 steps): 11 s on 16 vCPUs (AMD EPYC).", "PBEsol+U single point with band energies, 3 runs (20 atoms, 96 k-points, spin-polarised): from 17 s (bands at 60 k-points) to 23 s (bands at 84 k-points) on 16 vCPUs (AMD EPYC), summing to 62 s.", "PBEsol+U DFPT permittivity and Born charges with their ground state (20 atoms, 40 k-points, further k-points of its own for the field's response, spin-polarised): 1.7 min on 16 vCPUs (AMD EPYC).", "phono3py and FourPhonon, phonon Boltzmann transport with three-phonon scattering and randomly sampled four-phonon processes, after a fit of force constants to given forces (20 atoms, 325 three-phonon q-points): 3.4 min on 16 vCPUs (AMD EPYC).", "Together these used 14 vCPU-hours."]}}